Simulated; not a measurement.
{"formula": "CaScMg6", "space_group": "P-6m2", "property": "relaxed structure and formation energy", "method": {"name": "r²SCAN", "program": "dft", "known_error": "On alloys and other crystals with few anions or none in our tests, it missed measured formation enthalpies by 0.05 eV per atom and volumes by 1.5% on average. Its competing phases and elements may have used any of our builds. Put on one zero, their energies agreed within 0.13 meV per atom in nine of ten, but about one magnetic run in fifty ended in another state."}, "notes": ["A learned potential took the relaxation's first steps, and DFT finished it. No distortion of lower symmetry was looked for, except any that an order of spins or orbitals brings, so the crystal may be unstable against one.", "The hull is built from a list of measured and predicted phases of these elements, in the same method. Most of those were relaxed by a learned potential and then loosely by DFT, which in a few left the potential's cell as it was.", "In our tests the cohesive energies of 22 transition metals missed by 0.4 eV per atom on average, and a compound carries its elements' errors in proportion.", "The states at the Fermi level are averaged over about 0.1 eV.", "A label such as Mg1 counts that element's sites, in the structure's order.", "The formation energy is relative to fcc Ca, hcp Sc (ferromagnetic in r²SCAN, unlike the real metal; the moments lower that metal by about 40 meV per Sc atom) and hcp Mg.", "Our list of phases has no other structure of this formula, so none was compared."], "values": {"formation_energy_eV_per_atom": -0.024, "energy_above_hull_meV_per_atom": 41, "cohesive_energy_eV_per_atom": 2.07, "band_gap_eV": 0.0, "states_at_fermi_level_per_eV_per_atom": 0.71, "unenhanced_sommerfeld_coefficient_mJ_per_K2_per_mol_of_atoms": 1.68, "density_g_per_cm3": 1.95, "volume_Å3_per_atom": 24.63, "magnetic_order": "none", "dimensions_of_bonding": 3, "is_polar": false, "nearest_neighbours_Å": {"Mg–Mg": 3.17, "Sc–Mg": 3.22, "Ca–Mg": 3.27}, "neighbours": {"Ca": "12 Mg (6 at 3.27 and 6 at 3.32 Å) [anticuboctahedron]", "Sc": "12 Mg (6 at 3.22 and 6 at 3.32 Å) [anticuboctahedron]", "Mg1": "8 Mg (4 at 3.20, 2 at 3.31 and 2 at 3.33 Å), 2 Sc at 3.22 Å and 2 Ca at 3.32 Å [anticuboctahedron]", "Mg2": "8 Mg (2 at 3.17, 4 at 3.20 and 2 at 3.47 Å), 2 Ca at 3.27 Å and 2 Sc at 3.32 Å [anticuboctahedron]"}, "lowest_mixture_of_other_formulas": [{"formula": "CaMg2", "space_group": "P6_3/mmc", "share_of_atoms": 0.375, "formation_energy_eV_per_atom": -0.131, "structure_is_from": "the Materials Project"}, {"formula": "ScMg3", "space_group": "P6_3/mmc", "share_of_atoms": 0.375, "formation_energy_eV_per_atom": -0.033, "structure_is_from": "the Materials Project"}, {"formula": "ScMg7", "space_group": "I4/mmm", "share_of_atoms": 0.25, "formation_energy_eV_per_atom": -0.017, "structure_is_from": "Alexandria"}], "energy_above_that_mixture_meV_per_atom": 41}, "structure": {"cell": {"a": 6.632, "c": 5.174}, "sites": [["Ca", "1a", 0, 0, 0], ["Sc", "1d", "1/3", "2/3", 0.5], ["Mg", "3j", 0.4995, 0.5005, 0], ["Mg", "3k", 0.8258, 0.1742, 0.5]], "relaxed_in": "r²SCAN", "before_relaxation": {"source": "a calculated one, made by putting other elements into a structure from the Materials Project or the Crystallography Open Database and relaxing it with the learned potential PET-OMat", "space_group": "P-6m2", "cell": {"a": 6.584, "c": 5.242}, "sites": [["Ca", "1a", 0, 0, 0], ["Sc", "1d", "1/3", "2/3", 0.5], ["Mg", "3j", 0.4981, 0.5019, 0], ["Mg", "3k", 0.8277, 0.1723, 0.5]]}}, "notes_on_the_results": {"notes": ["No lower state came from starting with parallel or opposed spins."]}, "run_times": {"relaxation_and_ground_state": ["The learned potential PET-MAD, first guess at the structure, which DFT may not use (8 atoms): 12 s on 4 vCPUs (AMD EPYC).", "r²SCAN single point, 9 runs: from 9 s (8 atoms, 189 k-points, light settings) to 29 s (16 atoms, 108 k-points, spin-polarised, light settings) on 4 vCPUs (AMD EPYC), summing to 2.1 min.", "r²SCAN single point, 2 runs (16 atoms, spin-polarised, light settings): 14 s (144 k-points) and 14 s (126 k-points) on 16 vCPUs (AMD EPYC).", "r²SCAN relaxation (8 atoms, 252 k-points, 4 steps): 17 s on 4 vCPUs (AMD EPYC).", "r²SCAN single point with band energies (8 atoms, 288 k-points, bands at 116 k-points): 22 s on 4 vCPUs (AMD EPYC).", "Together these used 19 vCPU-minutes."]}}